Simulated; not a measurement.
{"formula": "La4Pt2Ag5", "space_group": "P2/m", "property": "vacancy", "of": {"defect": "Pt vacancy", "charge": 0}, "method": {"name": "r²SCAN supercell, relaxed in a fixed cell", "program": "dft", "known_error": "In 25 pure metals the vacancy's energy was 0.3 eV from the measured one on average and up to 1.1 eV off; no alloy or metallic compound was checked, and of magnetic compounds only two oxides, whose O vacancies were 0.3 and 0.9 eV too high."}, "notes": ["It is in a supercell of 66 atoms that repeats every 11.5 Å.", "In the compound the chemical potential of Pt is at most its element's, and wherever it is lower, the vacancy costs less by as much.", "The values leave out spin–orbit coupling."], "values": {"formation_energy_with_its_atom_put_in_its_element_eV": 2.37, "the_same_with_no_atom_moved_eV": 2.51, "element_as": "fcc Pt (space group Fm-3m)", "change_of_net_moment_muB": 0.0}, "structure": {"cell": {"a": 7.496, "b": 3.953, "c": 9.353, "beta": 94.88}, "sites": [["La", "2m", 0.2627, 0, 0.5648], ["La", "2m", 0.3069, 0, 0.1389], ["Pt", "2n", 0.4278, 0.5, 0.3526], ["Ag", "1b", 0, 0.5, 0], ["Ag", "2n", 0.0395, 0.5, 0.3126], ["Ag", "2n", 0.3154, 0.5, 0.8559]], "relaxed_in": "r²SCAN", "starting_structure": "a guess, made by putting other elements into a known structure and scaling its cell"}, "ground_state": {"method": "r²SCAN", "program": "dft", "energy_above_hull_meV_per_atom": 73, "magnetic_order": "none"}, "notes_on_the_results": {"notes": ["Relaxing moves the nearest atoms: 2 Ag by 0.05 Å inwards; 1 Pt by 0.25 Å inwards; 6 La by 0.01 Å inwards on average.", "A learned potential (PET-OMat) gave DFT its first guess, and found no other low minimum by pushing the atoms around this vacancy."]}, "run_times": {"this_property": ["The learned potential PET-OMat, relaxations of a supercell with a vacancy (65 atoms, 1 defect position): 49 s on 16 vCPUs (AMD EPYC).", "r²SCAN relaxation in a fixed cell, 2 runs (12 k-points, 4 steps): 79 s (66 atoms) and 96 s (65 atoms) on 16 vCPUs (Intel Xeon).", "r²SCAN single point, 5 runs: from 39 s (11 atoms, 540 k-points) to 11 min (65 atoms, 90 k-points) on 16 vCPUs (Intel Xeon), summing to 23 min.", "r²SCAN single point (11 atoms, 72 k-points): 21 s on 4 vCPUs (Intel Xeon).", "Together these used 7.3 vCPU-hours.", "Its runs, timed or not, include those on the perfect crystal, but not any shared ones behind its element's energy."]}}